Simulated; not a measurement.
{"formula": "Rb4BaU3O12", "space_group": "Im-3m", "property": "Bader charges", "method": {"name": "r²SCAN, with Bader's analysis of the density", "program": "our DFT code", "known_error": "In our tests on over 100 crystals, our DFT code's and VASP's mean charges of an element differed by 0.01 e in the median, and by about 0.3 e at most, in perchlorates, where our DFT code's match a calculation with all the electrons."}, "notes": ["Sites are numbered by element in the order of the structure's list, and are given only where an element's atoms differ by 0.05 e or more.", "A Bader charge is not an oxidation state: in a salt it's usually smaller, and in an alloy it also counts how the atoms share the space.", "Our own script averages the atoms' charges, and gives any maximum of the density on a bond between two like atoms of a non-metal or metalloid to those atoms.", "The values leave out spin–orbit coupling.", "The remaining notes are on the crystal's structure and ground state.", "Where empty 5f levels set the gap, that in r²SCAN can be far narrower than a hybrid functional's, and we haven't tested it against measurement.", "With spin–orbit coupling a gap in r²SCAN is usually too narrow, so it needn't be nearer the real one than the gap without."], "structure": {"cell": {"a": 8.884}, "sites": [["Rb", "8c", 0.25, 0.25, 0.25], ["Ba", "2a", 0, 0, 0], ["U", "6b", 0, 0.5, 0.5], ["O", "12d", 0.25, 0, 0.5], ["O", "12e", 0.2854, 0, 0]], "relaxed_in": "r²SCAN", "starting_structure": "a calculated one from the Alexandria database"}, "values": {"mean_charges_e": {"Rb": 0.86, "Ba": 1.63, "U": 2.98, "O": -1.17}, "charges_of_unlike_sites_e": {"O1": -1.21, "O2": -1.13}, "mean_basin_volumes_Å3": {"Rb": 24.1, "Ba": 22.5, "U": 14.5, "O": 15.7}}, "ground_state": {"method": "r²SCAN", "program": "our DFT code", "energy_above_hull_meV_per_atom": 20, "magnetic_order": "none"}, "run_times": {"this_property": ["Our DFT code, r²SCAN single point with Bader charges (20 atoms, 5×5×5 k-mesh): 46 s on 4 vCPUs (Intel Xeon)."]}}